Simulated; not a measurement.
{"formula": "Hf", "space_group": "P6/mmm", "property": "dilute substitutional solute", "of": {"solute": "Sc"}, "method": {"name": "r²SCAN supercell, relaxed in a fixed cell and corrected for its strain", "program": "dft", "known_error": "In pure non-magnetic metals, plain r²SCAN missed 22 measured heats of solution by 0.13 eV on average and up to 0.5, 32 changes of volume by 0.6 Å³ and up to 3.8, with transition metals' the worst, and 18 bindings with a vacancy by 0.07 eV and up to 0.2, and all three heats at saturation were 0.3 to 0.7 eV too high."}, "notes": ["One atom of Sc took the place of one of Hf in a supercell of 48 atoms that repeats every 9.9 Å, and the atoms were relaxed in the fixed cell. Each of two unlike sites was calculated.", "An element's sites are numbered in the order in which the structure lists them.", "The values leave out spin–orbit coupling."], "values": {"replaces": "Hf", "site": ["Hf", "2d", "1/3", "2/3", 0.5], "heat_of_solution_from_its_element_eV": 0.06, "the_same_with_the_replaced_atom_put_in_its_reference_form_eV": 0.03, "heat_of_solution_at_saturation_eV": null, "change_of_volume_Å3_per_solute_atom": 0.7}, "structure": {"cell": {"a": 4.974, "c": 3.089}, "sites": [["Hf", "1a", 0, 0, 0], ["Hf", "2d", "1/3", "2/3", 0.5]], "relaxed_in": "r²SCAN", "starting_structure": "a calculated one from the Open Quantum Materials Database"}, "ground_state": {"method": "r²SCAN", "program": "dft", "energy_above_hull_meV_per_atom": 34, "magnetic_order": "none"}, "notes_on_the_results": {"notes": ["Its heat of solution on Hf2 is 0.06 eV, counted from hcp Sc (space group P6_3/mmc, ferromagnetic in r²SCAN, unlike the real metal; the moments lower that metal by about 40 meV per Sc atom). The heat would be 0.11 eV on Hf1. At saturation the heat on Hf2 is 0.12 eV, with a chemical potential, counted from the element at 0 K, of −0.06 eV for Sc, in equilibrium with elemental Hf and solid ScHf₁₅ (structure by analogy). That heat depends on how stable solid ScHf₁₅ really is, for which only a predicted structure was used. The higher the heat at saturation, the less dissolves. The host lies 34 meV per atom above the reference form of its element. The replaced atom is counted as joining the host itself, but the solute's chemical potential at saturation is the one beside that form, so where a compound sets it, that heat is lower than it would be beside the host. The heat at saturation isn't settled for this form of the host, and is only for information.", "With the Sc on Hf2, relaxing moves the nearest atoms: 11 Hf by 0.01 Å outwards. The Sc stays on the site, and as nearest neighbours has 11 Hf at 2.87 to 3.27 Å. By the cell's stress and the host's bulk modulus, each atom of Sc would swell the crystal by 0.7 Å³, or 3% of a mean atom's volume. The Sc has next to no moment.", "On Hf1 the Sc would change the volume by +0.3 Å³, and has 14 Hf at 3.09 to 3.27 Å.", "No site between the atoms was calculated. Each cell was relaxed again after the Sc had been pushed 0.3 Å off its place, so that no symmetry could hold it. That gained no more than 0.02 eV. A lower form may still have been missed. Zero-point motion and the entropy of vibrations are left out.", "The remaining notes are on the crystal's structure and ground state.", "Another structure of this formula, a measured one (COD 1539076) in space group P6_3/mmc, lies 34 meV per atom below the crystal."]}, "run_times": {"this_property": ["Choice of a supercell: 5 s on 16 vCPUs (AMD EPYC).", "r²SCAN single point (3 atoms, 2,880 k-points): 15 s on 4 vCPUs (AMD EPYC).", "r²SCAN single point, 2 runs (3 atoms, 2,880 k-points): 10 s each on 4 vCPUs (AMD EPYC).", "r²SCAN single point, 4 runs (48 atoms): from 62 s (3×3×3 k-mesh, spin-polarised) to 2.0 min (180 k-points) on 16 vCPUs (AMD EPYC), summing to 6.6 min.", "r²SCAN relaxation in a fixed cell, 6 runs (48 atoms, 3×3×3 k-mesh): from 26 s (3 steps) to 3.5 min (6 steps) on 16 vCPUs (AMD EPYC), summing to 10 min.", "Together these used 4.5 vCPU-hours.", "Its runs, timed or not, include those on the perfect crystal, but not any shared ones behind its elements' energies and its competing phases."]}}